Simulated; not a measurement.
{"formula": "CaRh2", "space_group": "P6_3/mmc", "property": "optical response and colour of a metal", "method": {"name": "r²SCAN", "program": "dft", "known_error": "In our tests on 21 metals, its reflectance near 633 nm missed the measured one by 4 percentage points in the median, but by 19 to 28 in copper, TiN and AuAl₂, and in an earlier test by 38 in VN."}, "notes": ["The spectrum is that of independent particles, without local fields or spin–orbit coupling. The free electrons' damping isn't calculated, but taken as 0.1 eV. The transitions between bands are smeared by 0.1 eV, and their lifetimes, which would smooth peaks and dips, are left out.", "A reflectance is a flat surface's at normal incidence, and the colour is that of its mirror reflection in daylight. They and ε are means over polarisations. The film is free-standing and has that mean ε, and the sunlight is AM1.5G. The sphere is far smaller than the wavelength, and a value for a range is a mean over photon energy.", "The lowest plasmon is taken as the first energy at which ε₁ rises through zero with an ε₂ under 2, or under 5 if that zero is sharp. The strongest peak of energy loss can lie far higher. Over 8 eV ε₁ often grazes zero, so the plasmon can be many eV wide, and another zero could have counted. Its energy hasn't been tested against measurement."], "values": {"unscreened_plasma_energy_of_free_electrons_eV": 4.44, "least_unscreened_plasma_energy_over_polarisations_eV": 3.51, "polarisation_of_plasmon_and_onset": "across c", "lowest_plasmon_eV": 9.82, "interband_onset_eV": null, "reflectance_percent": {"450 nm": 59, "550 nm": 59, "633 nm": 60, "650 nm": 61}, "permittivity_at_633_nm": {"ε1": -5.6, "ε2": 20}, "interband_ε2": {"0.5 eV": 58, "0.75 eV": 66, "1 eV": 41, "1.25 eV": 39, "1.5 eV": 28, "2 eV": 19, "3 eV": 14, "5 eV": 4.7}, "plasmonic_quality_−ε1/ε2_at_633_nm": 0.28, "colour_CIELAB": {"L*": 81, "a*": 1, "b*": 0, "C*": 1}, "sunlight_absorbed_by_an_opaque_piece_percent": 35, "daylight_through_a_10_nm_film_percent": 22, "width_of_hyperbolic_range_eV": 0.0, "absorption_of_a_small_sphere_in_water_um2_per_um3": {"400 to 700 nm": 15, "700 to 1350 nm": 4.2}, "mean_interband_ε2_from_800_to_2500_nm": 46}, "structure": {"cell": {"a": 5.286, "c": 8.705}, "sites": [["Ca", "4f", "1/3", "2/3", 0.0682], ["Rh", "2a", 0, 0, 0], ["Rh", "6h", 0.8306, 0.6612, 0.25]], "relaxed_in": "r²SCAN", "starting_structure": "a guess, made by putting other elements into another crystal's structure, and relaxing or resizing it with learned potentials"}, "ground_state": {"method": "r²SCAN", "program": "dft", "energy_above_hull_meV_per_atom": 0, "magnetic_order": "none"}, "notes_on_the_results": {"notes": ["The free electrons' plasma energy is 4.44 eV (4.8 across c and 3.5 along c). The plasmon is given for light polarised across c, where the crystal conducts best. With the transitions between bands, the lowest plasmon lies at 9.82 eV, where that polarisation's ε₁ rises through zero and ε₂, with the free electrons' part, is 0.67.", "For light polarised across c, the ε₂ of the transitions between bands is already over 1 at 0.3 eV, the lowest energy that is looked at, so no onset is given. A clear window, in which it stays under 1 just above the plasmon, is looked for only where the plasmon lies under 5 eV.", "At 633 nm, by axis, ε is −9.2 + 19i across c and 1.6 + 21i along c. Depending on the polarisation, it reflects 64% across c and 54% along c, a contrast of 10 points.", "The absorption of a small sphere of it in water has no strong, clear peak between 0.5 and 5 eV, but rises to 114 μm² per μm³ by 5 eV. The sphere's plasmon needs ε₁ near −3.5 and a small ε₂.", "From 1.51 eV to 2.50 eV, ε₁ is negative for one polarisation and positive for another, and that is the widest of several such stretches. But to count as hyperbolic it has to be larger in size than ε₂ in both, and no such range is 0.05 eV wide. Within that stretch it comes nearest at 2.20 eV, where ε is −7.5 + 18i across c and 4.4 + 22i along c."]}, "run_times": {"this_property": ["r²SCAN single point with independent-particle optics (12 atoms, 320 k-points, 213 bands, k·p interpolation between the k-points): 1.8 min on 4 vCPUs (Intel Xeon)."]}}